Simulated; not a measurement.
{"formula": "BaAu2Ga2Sn", "space_group": "P-3m1", "property": "Bader charges", "method": {"name": "r²SCAN, with Bader's analysis of the density", "program": "our DFT code", "known_error": "In our tests on over 100 crystals, our DFT code's and VASP's mean charges of an element differed by 0.01 e in the median, and by about 0.3 e at most, in perchlorates, where our DFT code's match a calculation with all the electrons."}, "notes": ["A Bader charge is not an oxidation state: in a salt it's usually smaller, and in an alloy it also counts how the atoms share the space.", "Our own script averages the atoms' charges, and gives any maximum of the density on a bond between two like atoms of a non-metal or metalloid to those atoms.", "Electrons between the atoms, as in an electride, count as an atom's unless the density has a maximum there.", "The values leave out spin–orbit coupling."], "values": {"mean_charges_e": {"Ba": 1.27, "Au": -1.0, "Ga": 0.16, "Sn": 0.41}, "mean_basin_volumes_Å3": {"Ba": 27.8, "Au": 27.1, "Ga": 19.9, "Sn": 21.8}}, "structure": {"cell": {"a": 4.526, "c": 8.094}, "sites": [["Ba", "1a", 0, 0, 0], ["Au", "2d", "1/3", "2/3", 0.318], ["Ga", "2d", "1/3", "2/3", 0.7294], ["Sn", "1b", 0, 0, 0.5]], "relaxed_in": "r²SCAN", "starting_structure": "a calculated one from the Alexandria database"}, "ground_state": {"method": "r²SCAN", "program": "our DFT code", "energy_above_hull_meV_per_atom": 120, "magnetic_order": "none"}, "run_times": {"this_property": ["Our DFT code, r²SCAN single point with Bader charges (6 atoms, 726 k-points): 30 s on 4 vCPUs (Intel Xeon)."]}}